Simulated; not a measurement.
{"formula": "Cu2MnSnSeS3", "space_group": "Cm", "property": "orbital make-up of the electronic states", "method": {"name": "r²SCAN, with Löwdin's projections of the states", "program": "our DFT code", "known_error": "In our tests on 61 crystals, our DFT code and VASP agreed within 0.05 eV on a centre and 1 point on a share nine times in ten, but another choice of orbitals often changes a share by 10 to 60% of itself, and typically moves a centre by 0.1 eV, or by 0.3 for an early metal's d and 0.7 for a metal's p."}, "notes": ["Our DFT code projects the states on free atoms' orbitals, made orthogonal by Löwdin's method, and our own script averages over energy, so counts and shares are approximate.", "A shell's centre is the mean energy of the middle 80% of its filled states, over all its element's atoms, and its marks are the means around their 10% and 90% points. Its count includes its share of the bonds, so a formally empty shell has one too.", "The shares of the highest filled and the lowest empty state are means over any states that are degenerate with them. Those within 0.3 eV can differ, since a flatter band nearby can outweigh that state.", "The rest of the states lies in shells that aren't named, such as most elements' outer s, or in no orbital, as between the atoms. Most metals' empty p shells aren't projected on, so their neighbours' counts and shares take in part of that weight.", "These states are calculated without spin–orbit coupling, which would split Se 4p and Sn 5p.", "The remaining notes are on the crystal's structure and ground state.", "r²SCAN can choose the wrong magnetic order, or give one to a crystal that really has none."], "caution": "The crystal's structure or ground state is in some doubt; see the notes after the results.", "values": {"filled_shells": {"Cu 3d": {"electrons_per_atom": 9.7, "centre_eV": -1.84, "lower_mark_eV": -3.9, "upper_mark_eV": -0.7}, "Mn 3d": {"electrons_per_atom": 5.3, "centre_eV": -3.24, "lower_mark_eV": -4.8, "upper_mark_eV": -1.6}, "Sn 5s": {"electrons_per_atom": 1.3, "centre_eV": -8.95, "lower_mark_eV": -14.5, "upper_mark_eV": -4.5}, "Sn 5p": {"electrons_per_atom": 2.0, "centre_eV": null, "lower_mark_eV": null, "upper_mark_eV": -2.0}, "Se 4p": {"electrons_per_atom": 4.8, "centre_eV": -3.55, "lower_mark_eV": -5.8, "upper_mark_eV": -0.8}, "S 3p": {"electrons_per_atom": 4.8, "centre_eV": -4.13, "lower_mark_eV": -6.1, "upper_mark_eV": -1.1}}, "shares_within_0.3_eV_of_the_valence_band_top_percent": {"Cu 3d": 44, "S 3p": 30, "Se 4p": 14, "Mn 3d": 7, "Sn 5p": 1, "the rest": 3}, "shares_within_0.3_eV_of_the_conduction_band_bottom_percent": {"S 3p": 24, "Sn 5s": 21, "Mn 3d": 13, "Se 4p": 10, "Cu 3d": 6, "the rest": 26}, "shares_of_the_highest_filled_state_percent": {"Cu 3d": 40, "S 3p": 32, "Se 4p": 16, "Mn 3d": 9, "Sn 5p": 1, "the rest": 3}, "shares_of_the_lowest_empty_state_percent": {"Sn 5s": 23, "S 3p": 19, "Se 4p": 9, "Mn 3d": 8, "Cu 3d": 3, "the rest": 38}}, "structure": {"cell": {"a": 7.853, "b": 7.848, "c": 6.73, "beta": 125.52}, "sites": [["Cu", "4b", 0, 0.2354, 0], ["Mn", "2a", 0.4947, 0, 0.4724], ["Sn", "2a", 0.9895, 0, 0.4861], ["Se", "2a", 0.3872, 0, 0.7625], ["S", "2a", 0.8722, 0, 0.7526], ["S", "4b", 0.3579, 0.2505, 0.2166]], "relaxed_in": "r²SCAN", "starting_structure": "a calculated one from the Open Quantum Materials Database"}, "ground_state": {"method": "r²SCAN", "program": "our DFT code", "energy_above_hull_meV_per_atom": 20, "magnetic_order": "antiferromagnetic"}, "notes_on_the_results": {"notes": ["Part of Sn 5p lies far down, among the s bands, which pull its lower mark down to −13.8 eV, and can pull its centre too, which comes out at −6.40 eV, so neither is given as a value.", "Energies are from the valence-band top, and states are counted down to −12 eV, or −17 for Sn 5s, Sn 5p, Se 4p and S 3p. A shell may have gaps between its marks, so its centre is a mean and needn't be a level. Weight in a distant band can pull a mark far out, and the centre too.", "The remaining notes are on the crystal's structure and ground state.", "Without a U, the gap in r²SCAN of a compound with moments on an open d shell can be several times too narrow."]}, "run_times": {"this_property": ["Our DFT code, r²SCAN single point with density of states (16 atoms, 90 k-points, 594-point k-mesh for the density of states, spin-polarised): 6.3 min on 16 vCPUs (AMD EPYC)."]}}